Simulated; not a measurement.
{"material": "Ti(0001) on HfSi(210) (FeB structure)", "family": "metal films on ceramics with which they would react", "design": {"metal": "Ti(0001)", "substrate": "HfSi(210)"}, "interface": "Ti(0001) on HfSi(210) (FeB structure)", "metal_structure": "hcp", "model": "A clean film on a clean face, at 0 K. It is strained to a common cell with at least six of its atoms to a layer, and never to a smaller one or a multiple of that, even where the two lattices match, so it usually meets the face at many different sites. The work of adhesion is the work to part them, or twice the metal's surface energy if that is less. The contact angle follows from it by the Young–Dupré equation.", "method": "r²SCAN+rVV10 with PAW at 450 eV, in the DFT code. The learned potential PET-MAD searched for the face's reconstruction and the film's placing, and DFT relaxed the lowest that it found, with the ceramic's lower half held and the film's outer layers rigid. There is no dipole correction. Each material's crystal and surface energy, and an insulator's band edges, were calculated once beforehand, and aren't among this design's timed runs.", "check_against_measurements": {"summary": "This method failed its check. On 45 pairs that would react, changes in the work of adhesion were 1.3 J/m² from those of liquid drops, mostly read at second hand, where 0.45 was allowed and predicting none gives 0.94. Under half of the large changes had the right sign. The drops' works were divided by 0.78, for temperature. A real drop lies on the products of its reaction, while this film lies on the unreacted crystal. The angle was not scored, and the height and any barrier are unchecked.", "properties": {}}, "caution": "Some of these results are doubtful; see the notes after them.", "work_of_adhesion_J_per_m2": 3.69, "work_to_part_J_per_m2": 3.69, "work_to_part_before_sides_relax_J_per_m2": 4.24, "work_to_part_by_PET_MAD_J_per_m2": 3.53, "given_back_as_sides_relax_J_per_m2": {"film": 0.36, "ceramic": 0.19}, "contact_angle_degrees": 58, "metal_surface_energy_J_per_m2": 2.4, "ceramic_surface_energy_mean_of_both_faces_J_per_m2": 1.83, "first_layer_above_highest_ceramic_atom_angstrom": 1.85, "first_layer_to_nearest_ceramic_atom": {"Ti–Si": {"least_angstrom": 2.52, "mean_angstrom": 2.67, "film_atoms": 14, "film_atoms_near_the_least": 13, "near_means_within_angstrom": 0.35}, "Ti–Hf": {"least_angstrom": 2.76, "mean_angstrom": 3.01, "film_atoms": 14, "film_atoms_near_the_least": 12, "near_means_within_angstrom": 0.35}}, "in_the_top_angstrom_of_a_cell_of_the_bare_face": "4 Si and 4 Hf", "area_angstrom2": 106.2, "film_principal_strains": [0.0283, -0.0069], "angle_as_laid_between_film_shortest_in_plane_bond_and_face_shortest_repeat_degrees": 29.1, "k_mesh": [5, 2, 1], "crystals": ["HfSi is indexed in Pnma, with a = 6.851 Å, b = 3.763 Å, c = 5.215 Å, as DFT relaxed it. It started from the Crystallography Open Database's entry 1538648, which PET-MAD relaxed first."], "structure_relaxed_by_PET_MAD": {"cell_angstrom": [[0.0, 5.215, 0.0], [-20.356, 0.0, 0.0], [0.0, 0.0, 28.65]], "elements": ["Si", "Si", "Si", "Si", "Hf", "Hf", "Hf", "Hf", "Hf", "Hf", "Hf", "Hf", "Si", "Si", "Si", "Si", "Si", "Si", "Si", "Si", "Hf", "Hf", "Hf", "Hf", "Hf", "Hf", "Hf", "Hf", "Si", "Si", "Si", "Si", "Si", "Si", "Si", "Si", "Hf", "Hf", "Hf", "Hf", "Hf", "Hf", "Hf", "Hf", "Si", "Si", "Si", "Si", "Si", "Si", "Si", "Si", "Hf", "Hf", "Hf", "Hf", "Hf", "Hf", "Hf", "Hf", "Si", "Si", "Si", "Si", "Ti", "Ti", "Ti", "Ti", "Ti", "Ti", "Ti", "Ti", "Ti", "Ti", "Ti", "Ti", "Ti", "Ti", "Ti", "Ti", "Ti", "Ti", "Ti", "Ti", "Ti", "Ti", "Ti", "Ti", "Ti", "Ti", "Ti", "Ti", "Ti", "Ti", "Ti", "Ti", "Ti", "Ti", "Ti", "Ti", "Ti", "Ti", "Ti", "Ti", "Ti", "Ti", "Ti", "Ti", "Ti", "Ti", "Ti", "Ti", "Ti", "Ti", "Ti", "Ti", "Ti", "Ti", "Ti", "Ti"], "positions_angstrom": [[-3.288, 1.847, 5.501], [-13.466, 1.847, 5.501], [-8.377, 0.76, 5.5], [-18.555, 0.76, 5.5], [-0.654, 1.968, 5.914], [-10.832, 1.968, 5.914], [-5.743, 0.638, 5.914], [-15.921, 0.638, 5.914], [-2.696, 4.55, 6.354], [-12.874, 4.55, 6.354], [-7.785, 3.272, 6.354], [-17.963, 3.272, 6.354], [-5.093, 3.299, 6.201], [-15.271, 3.299, 6.201], [-10.182, 4.522, 6.202], [-0.004, 4.522, 6.202], [-6.068, 1.926, 8.158], [-16.246, 1.926, 8.158], [-0.979, 0.681, 8.158], [-11.157, 0.681, 8.158], [-8.472, 0.647, 8.307], [-18.65, 0.647, 8.307], [-3.383, 1.96, 8.307], [-13.561, 1.96, 8.307], [-5.453, 4.559, 8.819], [-15.63, 4.559, 8.819], [-0.364, 3.264, 8.819], [-10.542, 3.264, 8.819], [-7.851, 3.334, 8.979], [-18.029, 3.334, 8.979], [-2.762, 4.489, 8.979], [-12.94, 4.489, 8.979], [-8.785, 1.917, 10.711], [-18.954, 1.849, 10.658], [-3.68, 0.75, 10.709], [-13.877, 0.706, 10.683], [-0.995, 0.621, 10.847], [-11.19, 0.66, 10.848], [-6.08, 2.025, 10.834], [-16.28, 1.912, 10.851], [-8.145, 4.605, 11.428], [-18.305, 4.516, 11.382], [-3.036, 3.282, 11.439], [-13.227, 3.237, 11.369], [-0.34, 3.266, 11.481], [-10.537, 3.346, 11.515], [-5.433, 4.567, 11.511], [-15.615, 4.47, 11.494], [-1.284, 1.928, 13.242], [-11.483, 1.953, 13.236], [-6.41, 0.775, 13.165], [-16.562, 0.574, 13.287], [-3.684, 0.668, 13.492], [-13.875, 0.606, 13.404], [-8.775, 2.128, 13.456], [-18.949, 1.824, 13.336], [-0.593, 4.59, 13.748], [-10.94, 4.64, 13.812], [-5.762, 3.328, 13.825], [-15.931, 3.107, 13.764], [-2.995, 3.342, 14.28], [-13.297, 3.213, 14.136], [-8.245, 4.729, 14.317], [-18.287, 4.341, 14.16], [-16.361, 5.179, 15.873], [-14.621, 7.259, 16.214], [-19.42, 5.042, 16.307], [-17.918, 7.671, 16.087], [-22.221, 4.746, 16.323], [-21.057, 7.346, 15.804], [-24.889, 4.402, 16.29], [-24.021, 7.021, 16.33], [-27.552, 3.6, 16.411], [-26.701, 6.19, 15.681], [-30.491, 4.058, 16.418], [-29.39, 6.488, 16.301], [-33.724, 4.612, 16.221], [-32.143, 7.076, 15.844], [-17.732, 5.614, 18.381], [-16.339, 8.221, 18.346], [-20.737, 5.649, 18.527], [-19.367, 8.183, 18.359], [-23.657, 5.443, 18.597], [-22.263, 8.092, 18.42], [-26.486, 5.443, 18.371], [-25.229, 8.052, 18.562], [-29.329, 5.192, 18.596], [-28.044, 7.816, 18.649], [-32.246, 5.426, 18.406], [-30.838, 7.824, 18.491], [-14.86, 5.438, 18.454], [-33.646, 8.029, 18.437], [-16.346, 4.483, 20.837], [-14.892, 7.091, 20.837], [-19.254, 4.483, 20.837], [-17.8, 7.091, 20.837], [-22.162, 4.483, 20.837], [-20.708, 7.091, 20.837], [-25.069, 4.483, 20.837], [-23.616, 7.091, 20.837], [-27.977, 4.483, 20.837], [-26.523, 7.091, 20.837], [-30.885, 4.483, 20.837], [-29.431, 7.091, 20.837], [-33.793, 4.483, 20.837], [-32.339, 7.091, 20.837], [-17.8, 5.353, 23.15], [-16.346, 7.96, 23.15], [-20.708, 5.353, 23.15], [-19.254, 7.96, 23.15], [-23.615, 5.353, 23.15], [-22.161, 7.96, 23.15], [-26.523, 5.353, 23.15], [-25.069, 7.96, 23.15], [-29.431, 5.353, 23.15], [-27.977, 7.96, 23.15], [-32.339, 5.353, 23.15], [-30.885, 7.96, 23.15], [-14.892, 5.353, 23.15], [-33.793, 7.96, 23.15]]}, "structure_relaxed_by_DFT": {"cell_angstrom": [[0.0, 5.215, 0.0], [-20.356, 0.0, 0.0], [0.0, 0.0, 28.65]], "elements": ["Si", "Si", "Si", "Si", "Hf", "Hf", "Hf", "Hf", "Hf", "Hf", "Hf", "Hf", "Si", "Si", "Si", "Si", "Si", "Si", "Si", "Si", "Hf", "Hf", "Hf", "Hf", "Hf", "Hf", "Hf", "Hf", "Si", "Si", "Si", "Si", "Si", "Si", "Si", "Si", "Hf", "Hf", "Hf", "Hf", "Hf", "Hf", "Hf", "Hf", "Si", "Si", "Si", "Si", "Si", "Si", "Si", "Si", "Hf", "Hf", "Hf", "Hf", "Hf", "Hf", "Hf", "Hf", "Si", "Si", "Si", "Si", "Ti", "Ti", "Ti", "Ti", "Ti", "Ti", "Ti", "Ti", "Ti", "Ti", "Ti", "Ti", "Ti", "Ti", "Ti", "Ti", "Ti", "Ti", "Ti", "Ti", "Ti", "Ti", "Ti", "Ti", "Ti", "Ti", "Ti", "Ti", "Ti", "Ti", "Ti", "Ti", "Ti", "Ti", "Ti", "Ti", "Ti", "Ti", "Ti", "Ti", "Ti", "Ti", "Ti", "Ti", "Ti", "Ti", "Ti", "Ti", "Ti", "Ti", "Ti", "Ti", "Ti", "Ti", "Ti", "Ti"], "positions_angstrom": [[-3.288, 1.847, 5.501], [-13.466, 1.847, 5.501], [-8.377, 0.76, 5.5], [-18.555, 0.76, 5.5], [-0.654, 1.968, 5.914], [-10.832, 1.968, 5.914], [-5.743, 0.638, 5.914], [-15.921, 0.638, 5.914], [-2.696, 4.55, 6.354], [-12.874, 4.55, 6.354], [-7.785, 3.272, 6.354], [-17.963, 3.272, 6.354], [-5.093, 3.299, 6.201], [-15.271, 3.299, 6.201], [-10.182, 4.522, 6.202], [-0.004, 4.522, 6.202], [-6.068, 1.926, 8.158], [-16.246, 1.926, 8.158], [-0.979, 0.681, 8.158], [-11.157, 0.681, 8.158], [-8.472, 0.647, 8.307], [-18.65, 0.647, 8.307], [-3.383, 1.96, 8.307], [-13.561, 1.96, 8.307], [-5.453, 4.559, 8.819], [-15.63, 4.559, 8.819], [-0.364, 3.264, 8.819], [-10.542, 3.264, 8.819], [-7.851, 3.334, 8.979], [-18.029, 3.334, 8.979], [-2.762, 4.489, 8.979], [-12.94, 4.489, 8.979], [-8.816, 1.904, 10.702], [-18.984, 1.839, 10.652], [-3.709, 0.765, 10.704], [-13.906, 0.717, 10.686], [-1.032, 0.632, 10.851], [-11.223, 0.674, 10.858], [-6.113, 2.021, 10.842], [-16.319, 1.891, 10.856], [-8.19, 4.604, 11.404], [-18.36, 4.503, 11.362], [-3.093, 3.297, 11.412], [-13.274, 3.251, 11.354], [-0.398, 3.263, 11.474], [-10.59, 3.356, 11.504], [-5.489, 4.57, 11.495], [-15.674, 4.463, 11.486], [-1.358, 1.913, 13.237], [-11.54, 1.928, 13.232], [-6.46, 0.79, 13.171], [-16.62, 0.598, 13.296], [-3.751, 0.677, 13.453], [-13.942, 0.596, 13.389], [-8.836, 2.141, 13.414], [-19.032, 1.802, 13.326], [-0.658, 4.574, 13.724], [-10.986, 4.624, 13.796], [-5.852, 3.352, 13.79], [-15.991, 3.132, 13.733], [-3.089, 3.362, 14.263], [-13.356, 3.193, 14.122], [-8.308, 4.764, 14.274], [-18.348, 4.312, 14.112], [-16.443, 5.161, 15.869], [-14.692, 7.237, 16.163], [-19.475, 5.06, 16.249], [-17.975, 7.656, 16.061], [-22.263, 4.702, 16.322], [-21.121, 7.325, 15.801], [-25.014, 4.381, 16.255], [-24.053, 7.002, 16.29], [-27.726, 3.683, 16.368], [-26.768, 6.279, 15.69], [-30.766, 4.163, 16.46], [-29.405, 6.494, 16.234], [-33.832, 4.62, 16.201], [-32.218, 6.989, 15.84], [-17.784, 5.588, 18.327], [-16.372, 8.247, 18.264], [-20.798, 5.644, 18.471], [-19.478, 8.171, 18.284], [-23.727, 5.417, 18.545], [-22.338, 8.037, 18.371], [-26.578, 5.395, 18.396], [-25.268, 8.01, 18.515], [-29.385, 5.213, 18.519], [-28.076, 7.839, 18.614], [-32.416, 5.476, 18.398], [-30.879, 7.758, 18.422], [-14.958, 5.453, 18.406], [-33.669, 8.053, 18.378], [-16.389, 4.475, 20.769], [-14.935, 7.083, 20.769], [-19.297, 4.475, 20.769], [-17.843, 7.083, 20.769], [-22.205, 4.475, 20.769], [-20.751, 7.083, 20.769], [-25.113, 4.475, 20.769], [-23.659, 7.083, 20.769], [-28.021, 4.475, 20.769], [-26.567, 7.083, 20.769], [-30.929, 4.475, 20.769], [-29.475, 7.083, 20.769], [-33.837, 4.475, 20.769], [-32.383, 7.083, 20.769], [-17.843, 5.344, 23.082], [-16.389, 7.952, 23.082], [-20.751, 5.344, 23.082], [-19.297, 7.952, 23.082], [-23.659, 5.344, 23.082], [-22.205, 7.952, 23.082], [-26.567, 5.344, 23.082], [-25.113, 7.952, 23.082], [-29.475, 5.344, 23.082], [-28.021, 7.952, 23.082], [-32.383, 5.344, 23.082], [-30.929, 7.952, 23.082], [-14.935, 5.344, 23.082], [-33.837, 7.952, 23.082]]}, "notes_on_the_results": {"warnings": ["The first layer's atoms have moved sideways against one another by 0.5 Å in rms, so that layer has turned or rearranged under the rest of the film, and the results are for that structure. In PET-MAD this placing takes 3.53 J/m² to part, against a median of 3.50 for all 16.", "By PET-MAD's energies of known phases, these two would react, by 0.19 eV an atom. This is their contact before any new phase has grown."]}, "run_times": ["search of a film's placings with PET-MAD (120 atoms): 115 s on 16 vCPUs (AMD EPYC).", "r²SCAN+rVV10 relaxation of a slab, 5 runs (56 to 120 atoms): 87 to 1,255 s each on 16 vCPUs (AMD EPYC, Intel Xeon)."]}